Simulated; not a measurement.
{"formula": "RaF2", "space_group": "Fm-3m", "property": "Seebeck coefficient against doping and temperature", "of": {"carriers": "electrons"}, "method": {"name": "Boltzmann equation at a constant relaxation time, on HSE06's bands with spin–orbit coupling, as our own script fitted them to its levels and r²SCAN's", "program": "The DFT code and BoltzTraP2 26.3.1", "known_error": "In our only tests with gaps over 1 eV in r²SCAN, on three oxides and TiCoSb, whose gaps reach 2.2 eV, it fell short of all 14 measured coefficients, typically by a third."}, "notes": ["BoltzTraP2 interpolated the bands from 52 k-points that symmetry leaves distinct, and misses further points near the edges by about 1 meV.", "Each mass is that of one parabolic band with as many electrons and the same conductivity or Seebeck coefficient.", "While one sign of carrier conducts, the coefficient depends on how the relaxation time changes with energy, and not on its length. The second set of values has scattering in proportion to the density of states, which in doped crystals missed measurements by more, nearly always falling short, and sometimes had the wrong sign.", "The highest power factor is sought among the dopings of 10¹⁷ to 10²¹ per cm³ that give the coefficient the carriers' own sign, and leave the Fermi level within 0.5 eV of the gap.", "Doping only moves the Fermi level in the static crystal's bands, which is crude at 10²¹ per cm³. Phonon drag and polarons are left out, and whether the crystal can be so doped or so heated isn't calculated.", "The remaining notes are on the crystal's structure and ground state.", "Nearly all the compounds of Ra from which the hull is built are copies of like elements' compounds, so a missing competing phase is likelier than usual.", "The gap of a halide in r²SCAN is typically 25 to 35% too narrow, by our tests.", "With spin–orbit coupling a gap in r²SCAN is usually too narrow, so it needn't be nearer the real one than the gap without."], "caution": "Some of these results are doubtful; see the notes after them.", "values": {"net_doping_per_cm3": [1e+18, 1e+19, 1e+20, 1e+21], "seebeck_coefficient_microvolt_per_K": {"300 K": [-384, -195, -59, null], "600 K": [-474, -279, -109, null], "900 K": [-526, -330, -149, null]}, "seebeck_coefficient_with_scattering_by_density_of_states_microvolt_per_K": {"300 K": [-336, -154, -38, null], "600 K": [-427, -234, -77, null], "900 K": [-479, -283, -110, null]}, "conductivity_over_relaxation_time_1e18_per_ohm_m_s": {"300 K": [0.065, 0.65, 6.3, null], "600 K": [0.064, 0.64, 6.3, null], "900 K": [0.063, 0.63, 6.2, null]}, "fermi_level_above_the_conduction_band_bottom_eV": {"300 K": [-0.05, 0.02, 0.18, null], "600 K": [-0.15, -0.03, 0.17, null], "900 K": [-0.28, -0.1, 0.15, null]}, "conductivity_mass_in_electron_masses": {"300 K": [0.43, 0.43, 0.45, null], "600 K": [0.44, 0.44, 0.45, null], "900 K": [0.45, 0.45, 0.46, null]}, "seebeck_mass_in_electron_masses": {"300 K": [0.43, 0.43, 0.43, null], "600 K": [0.43, 0.43, 0.43, null], "900 K": [0.43, 0.43, 0.43, null]}, "highest_power_factor_over_relaxation_time_1e10_W_per_m_K2_s": {"300 K": 2.7, "600 K": 7.6, "900 K": 14}, "doping_at_that_power_factor_per_cm3": {"300 K": 3e+19, "600 K": 7e+19, "900 K": 1e+20}, "seebeck_coefficient_at_that_power_factor_microvolt_per_K": {"300 K": -130, "600 K": -131, "900 K": -136}, "gap_of_these_bands_eV": 7.6}, "structure": {"cell": {"a": 6.391}, "sites": [["Ra", "4a", 0, 0, 0], ["F", "8c", 0.25, 0.25, 0.25]], "relaxed_in": "r²SCAN", "starting_structure": "a measured one from the Crystallography Open Database"}, "ground_state": {"method": "r²SCAN", "program": "dft", "energy_above_hull_meV_per_atom": 0, "magnetic_order": "none"}, "notes_on_the_results": {"notes": ["The bands are r²SCAN's, corrected by a fit to HSE06's own levels at 52 k-points. Near the edges the fit misses a point that is left out of it by about 2 meV, on average.", "The bands have a gap of 7.60 eV, against a gap of 6.42 eV in r²SCAN with spin–orbit coupling.", "Within 0.3 eV of their bottom, the conduction bands have minima at Γ (one valley).", "A null Seebeck coefficient at one doping is where the Fermi level would lie over 0.5 eV beyond the gap, which wasn't calculated."]}, "run_times": {"this_property": ["r²SCAN+SOC single point with band energies, 4 runs (3 atoms, 5×5×5 k-mesh): from 9 s (bands at 10 k-points) to 20 s (bands at 49 k-points) on 4 vCPUs (Intel Xeon), summing to 61 s.", "Gaussian-process model of a hybrid's correction to the bands, 3 runs: 1 to 2 s each on 4 vCPUs (AMD EPYC), summing to 4 s.", "HSE06+SOC single point with band energies, 2 runs (3 atoms, 4×4×4 k-mesh, light settings): 8.8 min (bands at 16 k-points) and 12 min (bands at 28 k-points) on 16 vCPUs (AMD EPYC).", "BoltzTraP2, band interpolation and Boltzmann transport (3 atoms, 6 bands, 52 irreducible k-points): 7 s on 4 vCPUs (AMD EPYC).", "BoltzTraP2, band interpolation and search for valleys (3 atoms, 6 bands, 52 irreducible k-points): 3 s on 4 vCPUs (AMD EPYC).", "Together these used 5.7 vCPU-hours."]}}